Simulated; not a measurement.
{"formula": "C10H24ClGaN2O2", "space_group": "P-1", "property": "relaxed structure and formation energy", "method": {"name": "r²SCAN+rVV10", "program": "dft", "known_error": "On molecular and organic crystals with hydrogen in our tests, none with a Hubbard U, it put 14 formation energies 0.1 eV per atom below their measured enthalpies, and made volumes 5% too small, on average. Its competing phases and elements may have used any of our builds. Put on one zero, their energies agreed within 0.13 meV per atom in nine of ten, but about one magnetic run in fifty ended in another state."}, "notes": ["The hull is built from a list of measured and predicted phases of these elements, in the same method. Most of those were relaxed by a learned potential and then loosely by DFT, which in a few left the potential's cell as it was.", "The formation energy leaves out zero-point energy, which matters with so much hydrogen.", "The cohesive energy is relative to free atoms, and not to free molecules.", "An organic compound can lie far above the hull and still keep, since its bonds change only over high barriers.", "The groups are judged by their atoms' distances, and leave out bonds to metals.", "A label such as N1 counts that element's sites, in the structure's order.", "Our list of phases has no other structure of this formula, so none was compared.", "In a crystal of molecules, the gap in r²SCAN+rVV10 was typically 35 to 45% narrower than by G₀W₀ in our tests."], "structure": {"cell": {"a": 7.64, "b": 7.854, "c": 11.77, "alpha": 99.13, "beta": 92.01, "gamma": 103.05}, "sites": [["N", "2i", 0.2151, 0.2237, 0.217], ["N", "2i", 0.2627, 0.1384, 0.7131], ["H", "2i", -0.0144, 0.7867, 0.9931], ["H", "2i", 0.0554, 0.4039, 0.2568], ["H", "2i", 0.1188, 0.5209, 0.9404], ["H", "2i", 0.1275, 0.621, 0.4513], ["H", "2i", 0.1461, 0.2033, 0.564], ["H", "2i", 0.181, 0.9475, 0.4848], ["H", "2i", 0.1998, 0.4531, 0.1455], ["H", "2i", 0.1895, 0.3717, 0.6878], ["H", "2i", 0.2305, 0.0876, 0.0482], ["H", "2i", 0.2416, 0.6297, 0.5868], ["H", "2i", 0.2461, 0.6343, 0.8401], ["H", "2i", 0.2601, 0.3625, 0.3869], ["H", "2i", 0.283, 0.7214, 0.9902], ["H", "2i", 0.3219, 0.3297, 0.8636], ["H", "2i", 0.3606, 0.7198, 0.4743], ["H", "2i", 0.3714, 0.3239, 0.6073], ["H", "2i", 0.3608, 0.9132, 0.713], ["H", "2i", 0.3977, 0.0753, 0.1526], ["H", "2i", 0.3947, 0.2079, 0.3512], ["H", "2i", 0.4116, 0.2762, 0.0977], ["H", "2i", 0.3973, 0.1335, 0.8703], ["H", "2i", 0.4454, 0.4129, 0.2989], ["H", "2i", 0.4581, 0.0457, 0.6112], ["H", "2i", 0.515, 0.2936, 0.7906], ["Ga", "2i", 0.0089, 0.9777, 0.7501], ["C", "2i", 0.0412, 0.7596, 0.9088], ["C", "2i", 0.1118, 0.3456, 0.1801], ["C", "2i", 0.1873, 0.8781, 0.5586], ["C", "2i", 0.1808, 0.6519, 0.921], ["C", "2i", 0.2328, 0.7016, 0.5152], ["C", "2i", 0.2408, 0.2666, 0.6382], ["C", "2i", 0.3195, 0.1617, 0.1228], ["C", "2i", 0.3364, 0.308, 0.3199], ["C", "2i", 0.3323, 0.993, 0.6495], ["C", "2i", 0.3825, 0.2297, 0.8157], ["O", "2i", 0.0187, 0.8481, 0.6059], ["O", "2i", 0.1229, 0.9218, 0.8754], ["Cl", "2i", 0.138, 0.8065, 0.2322]], "relaxed_in": "r²SCAN+rVV10", "before_relaxation": {"source": "a measured one from the Crystallography Open Database", "space_group": "P-1", "cell": {"a": 7.791, "b": 7.956, "c": 12.052, "alpha": 99.07, "beta": 93.21, "gamma": 102.46}, "sites": [["N", "2i", 0.2019, 0.2224, 0.2184], ["N", "2i", 0.263, 0.135, 0.7139], ["H", "2i", 0.0017, 0.7921, 0.9813], ["H", "2i", 0.0498, 0.4014, 0.2447], ["H", "2i", 0.1333, 0.5478, 0.9452], ["H", "2i", 0.1382, 0.6357, 0.4604], ["H", "2i", 0.1546, 0.2081, 0.577], ["H", "2i", 0.1753, 0.943, 0.4971], ["H", "2i", 0.1765, 0.4316, 0.1457], ["H", "2i", 0.1997, 0.3603, 0.6853], ["H", "2i", 0.2273, 0.0945, 0.0625], ["H", "2i", 0.2421, 0.6425, 0.58], ["H", "2i", 0.2431, 0.6362, 0.8528], ["H", "2i", 0.2551, 0.3559, 0.3788], ["H", "2i", 0.2807, 0.7253, 0.983], ["H", "2i", 0.3363, 0.3137, 0.8578], ["H", "2i", 0.3439, 0.7276, 0.4834], ["H", "2i", 0.3547, 0.3116, 0.614], ["H", "2i", 0.3674, 0.919, 0.702], ["H", "2i", 0.3784, 0.0864, 0.1557], ["H", "2i", 0.382, 0.2255, 0.3472], ["H", "2i", 0.3848, 0.2623, 0.1057], ["H", "2i", 0.4012, 0.137, 0.8621], ["H", "2i", 0.411, 0.4062, 0.3006], ["H", "2i", 0.4349, 0.0416, 0.6122], ["H", "2i", 0.4998, 0.2765, 0.791], ["Ga", "2i", 0.016, 0.9759, 0.7495], ["C", "2i", 0.0512, 0.7641, 0.9076], ["C", "2i", 0.0989, 0.3415, 0.1797], ["C", "2i", 0.1857, 0.8794, 0.5614], ["C", "2i", 0.1893, 0.659, 0.9236], ["C", "2i", 0.2316, 0.7058, 0.5174], ["C", "2i", 0.2411, 0.2648, 0.6414], ["C", "2i", 0.307, 0.1612, 0.1279], ["C", "2i", 0.3227, 0.3099, 0.3198], ["C", "2i", 0.3307, 0.9918, 0.6498], ["C", "2i", 0.3854, 0.223, 0.8147], ["O", "2i", 0.0226, 0.8489, 0.609], ["O", "2i", 0.1301, 0.9227, 0.8724], ["Cl", "2i", 0.1278, 0.8119, 0.2331]]}}, "values": {"formation_energy_eV_per_atom": -0.319, "energy_above_hull_meV_per_atom": 130, "cohesive_energy_eV_per_atom": 4.14, "band_gap_eV": 5.19, "gap_is_direct": false, "least_direct_gap_eV": 5.22, "density_g_per_cm3": 1.52, "volume_Å3_per_atom": 8.47, "magnetic_order": "none", "covalent_groups_of_non_metals_per_formula_unit": {"C5H12NO": 2}, "dimensions_of_bonding": 0, "is_polar": false, "nearest_neighbours_Å": {"H–C": 1.09, "C–O": 1.41, "N–C": 1.47, "Ga–O": 1.85, "Ga–Cl": 2.22}, "neighbours": {"N1 and N2": "3 C at 1.47 to 1.48 Å and 1 Ga at 2.15 to 2.16 Å", "H1, H2, H3, H4, H5, H6, H7, H8, H9, H10, H11, H12, H13, H14, H15, H16, H17, H18, H19, H20, H21, H22, H23 and H24": "1 C at 1.09 to 1.10 Å", "Ga": "2 O at 1.85 Å (118° apart), 2 N at 2.15 and 2.16 Å and 1 Cl at 2.22 Å", "C1 and C3": "1 H at 1.10 Å, 1 O at 1.41 Å and 2 C at 1.52 to 1.53 Å", "C2 and C9": "2 H at 1.09 to 1.10 Å (108 to 109° apart), 1 N at 1.48 Å and 1 C at 1.53 Å (N–C–C 109 to 110°)", "C4 and C5": "3 H at 1.09 Å and 1 C at 1.52 Å", "C6, C7, C8 and C10": "3 H at 1.09 to 1.10 Å and 1 N at 1.47 Å", "O1 and O2": "1 C at 1.41 Å and 1 Ga at 1.85 Å (C–O–Ga 116°)", "Cl": "1 Ga at 2.22 Å"}, "lowest_mixture_of_other_formulas": [{"formula": "CH4", "space_group": "I-43m", "share_of_atoms": 0.5, "formation_energy_eV_per_atom": -0.258, "structure_is_from": "the Materials Project"}, {"formula": "NH4Cl", "space_group": "P-43m", "share_of_atoms": 0.15, "formation_energy_eV_per_atom": -0.706, "structure_is_from": "the Materials Project"}, {"formula": "C", "share_of_atoms": 0.15}, {"formula": "NH3", "space_group": "P2_13", "share_of_atoms": 0.1, "formation_energy_eV_per_atom": -0.365, "structure_is_from": "the Materials Project"}, {"formula": "GaO(OH)", "space_group": "Pnma", "share_of_atoms": 0.1, "formation_energy_eV_per_atom": -1.78, "structure_is_from": "the Materials Project"}], "energy_above_that_mixture_meV_per_atom": 130}, "measured": ["Measured at 150 K: a = 7.791 Å, b = 7.956 Å, c = 12.052 Å, α = 99.07°, β = 93.21° and γ = 102.46° (Basharat et al., New Journal of Chemistry, 2008; COD 7051961). The relaxed volume is 5.5% smaller. In the measured cell, the relaxed fractional coordinates put every atom but H within 0.12 Å of its measured place, and every H within 0.27 Å. A measured place of H is often rough, above all where it was found with X-rays, which hardly see H and put it too near the atom that it is bonded to."], "notes_on_the_results": {"notes": ["DFT reaches this structure both by itself and after a learned potential has taken the relaxation's first steps. No distortion of lower symmetry was looked for, except any that an order of spins or orbitals brings, so the crystal may be unstable against one.", "Its volume ends 6% smaller than in the measured structure from which it began. The calculation leaves out thermal and zero-point expansion.", "The strongest bonds, judged by their lengths, form separate GaC₁₀O₂N₂H₂₄Cl groups, and the shortest contact between those is H–O at 2.25 Å. Between atoms other than H it is C–O at 3.31 Å.", "The formation energy is relative to N₂ molecules, H₂ molecules, α-Ga, graphite, O₂ molecules and Cl₂ molecules.", "No moments survive from a start with parallel spins.", "The band gap is indirect, from the zone-boundary point k = (0.5, −0.5, 0) to Γ. The least direct gap lies at Γ. Here k is in the reciprocal axes of the conventional cell."]}, "run_times": {"relaxation_and_ground_state": ["The learned potential PET-MAD, first guess at the structure, which DFT may not use (80 atoms): 63 s on 4 vCPUs (AMD EPYC).", "r²SCAN+rVV10 single point, 2 runs (80 atoms, 18 k-points, spin-polarised): 20 to 38 s each on 16 vCPUs.", "r²SCAN+rVV10 relaxation, 4 runs (80 atoms): from 11 s (12 k-points, 3 steps) to 37 s (18 k-points, 10 steps) on 16 vCPUs (AMD EPYC), summing to 90 s.", "r²SCAN+rVV10 single point with band energies, 2 runs (80 atoms, 18 k-points): 26 s (bands at 94 k-points) and 36 s (bands at 52 k-points) on 16 vCPUs.", "Together these used 60 vCPU-minutes."]}}